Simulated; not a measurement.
{"formula": "MgNb3Ru4", "space_group": "I4/mmm", "property": "plasma frequency and Fermi velocity", "method": {"name": "r²SCAN", "program": "The DFT code and BoltzTraP2 26.3.1", "known_error": "In our tests on 28 metals, its plasma frequencies missed the measured ones by 13% in the median and were mostly too high, most of all in the magnets Fe and FeSn, at 1.7 and 2.6 times the measured."}, "notes": ["BoltzTraP2 interpolated the bands from 387 irreducible k-points. The sums over the Fermi surface are at 300 K, without spin–orbit coupling. The plasma frequency is Drude's, unscreened. All electrons are taken to have one mean free path λ, which isn't calculated. Correlations that make electrons heavier are left out."], "structure": {"cell": {"a": 4.431, "c": 12.551}, "sites": [["Mg", "2a", 0, 0, 0], ["Nb", "2b", 0, 0, 0.5], ["Nb", "4e", 0, 0, 0.2468], ["Ru", "8g", 0, 0.5, 0.1251]], "relaxed_in": "r²SCAN", "starting_structure": "a calculated one from the Alexandria database"}, "values": {"plasma_frequency_eV": 3.41, "rms_fermi_velocity_1e5_m_per_s": 4.09, "resistivity_times_mean_free_path_1e-16_ohm_m2": 18.8, "lowest_plasma_frequency_eV": 2.46, "highest_plasma_frequency_eV": 3.8, "resistivity_times_mean_free_path_along_best_axis_1e-16_ohm_m2": 15.4, "resistivity_times_mean_free_path_along_worst_axis_1e-16_ohm_m2": 33.4}, "ground_state": {"method": "r²SCAN", "program": "dft", "energy_above_hull_meV_per_atom": 0, "magnetic_order": "none"}, "notes_on_the_results": {"notes": ["The plasma frequency is 3.80 eV in the ab plane and 2.46 along c, with a root mean square of 3.41. On their own k-mesh, these sums have 0.41 states per eV and atom at the Fermi level.", "The resistivity times λ is 15.4 × 10⁻¹⁶ Ω m² in the ab plane and 33.4 along c, with a harmonic mean of 18.8."]}, "run_times": {"this_property": ["r²SCAN single point with band energies, 2 runs (8 atoms, 400 k-points): 14 s (bands at 65 k-points) and 20 s (bands at 161 k-points) on 4 vCPUs (AMD EPYC).", "r²SCAN single point with band energies, 3 runs (8 atoms, 400 k-points): from 11 s (bands at 320 k-points) to 14 s (bands at 387 k-points) on 16 vCPUs (AMD EPYC), summing to 38 s.", "BoltzTraP2, band interpolation and Boltzmann transport, 3 runs (8 atoms, 7 bands): from 6 s (161 irreducible k-points) to 8 s (387 irreducible k-points) on 4 vCPUs (AMD EPYC), summing to 21 s.", "Together these used 14 vCPU-minutes."]}}